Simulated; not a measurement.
{"formula": "SrW2O6", "space_group": "C2/m", "property": "infrared spectrum", "method": {"name": "r²SCAN+U (U = 3 eV on W), from the harmonic vibrations at Γ and the Born charges, with those charges from Berry phases, and with the electronic permittivity in HSE06", "program": "dft", "known_error": "In our tests of r²SCAN on 200 measured infrared and Raman lines of 41 crystals, half of the frequencies were within 1.6% and nine in ten within 7%, soft ones worst, but no intensity was compared with a measurement; none of those tests was on a magnet."}, "notes": ["In our tests HSE06's electronic permittivity was 5% below the measured one in MnO, and 7 to 25% below PBEsol+U's in four oxides.", "By symmetry, the optical modes are 6Ag + 6Bg, seen in Raman spectra alone; and 5Au + 7Bu, seen in infrared spectra alone.", "Only a few kinds of bond are examined in naming a mode's motion, so it may also stretch others.", "The lines are at their harmonic, transverse frequencies. Stability away from Γ wasn't calculated. Intensities are areas, averaged over directions and for a mole of the formula as it's written. A relative one has the largest as 100, and is null where symmetry forbids the line. Brackets give the direction of the field that is absorbed. Only the main shares of the kinetic energy are given.", "The values leave out spin–orbit coupling.", "The remaining notes are on the crystal's structure and ground state.", "The gap in r²SCAN+U may be too narrow, but a U on Mo or W can also open a gap in a crystal that is really a metal.", "The magnetic orders were compared without spin–orbit coupling, which is strong on W, and can change which is lowest.", "r²SCAN+U can choose the wrong magnetic order, or give one to a crystal that really has none.", "A U can give moments to a compound with one d electron that really has none, as it does the metal SrVO₃, and VO₂, whose ions really pair."], "caution": "Some of these results are doubtful; see the notes after them.", "values": {"infrared_active_lines": 12, "strongest_line_cm-1": 382, "its_intensity_km_per_mol": 2067, "total_intensity_km_per_mol": 8484, "highest_polar_longitudinal_frequency_cm-1": 772, "lines": [{"frequency_cm-1": 88, "symmetry": "Bg", "relative_intensity": null, "raman_active": true, "kinetic_energy": "W 96%"}, {"frequency_cm-1": 115, "symmetry": "Bu (⊥ b)", "relative_intensity": 9, "raman_active": false, "kinetic_energy": "Sr 78%"}, {"frequency_cm-1": 122, "symmetry": "Au (∥ b)", "relative_intensity": 2, "raman_active": false, "kinetic_energy": "Sr 84%"}, {"frequency_cm-1": 131, "symmetry": "Bu (⊥ b)", "relative_intensity": 6, "raman_active": false, "kinetic_energy": "Sr 73%, O 19%"}, {"frequency_cm-1": 185, "symmetry": "Ag", "relative_intensity": null, "raman_active": true, "kinetic_energy": "O 100%"}, {"frequency_cm-1": 194, "symmetry": "Bg", "relative_intensity": null, "raman_active": true, "kinetic_energy": "O 58%, W 42%"}, {"frequency_cm-1": 223, "symmetry": "Bu (⊥ b)", "relative_intensity": 1, "raman_active": false, "kinetic_energy": "O 73%, Sr 15%"}, {"frequency_cm-1": 246, "symmetry": "Ag", "relative_intensity": null, "raman_active": true, "kinetic_energy": "W 90%"}, {"frequency_cm-1": 262, "symmetry": "Bu (⊥ b)", "relative_intensity": 30, "raman_active": false, "kinetic_energy": "O 85%"}, {"frequency_cm-1": 267, "symmetry": "Bg", "relative_intensity": null, "raman_active": true, "kinetic_energy": "W 54%, O 46%"}, {"frequency_cm-1": 300, "symmetry": "Au (∥ b)", "relative_intensity": 27, "raman_active": false, "kinetic_energy": "O 91%"}, {"frequency_cm-1": 304, "symmetry": "Ag", "relative_intensity": null, "raman_active": true, "kinetic_energy": "O 93%"}, {"frequency_cm-1": 382, "symmetry": "Au (∥ b)", "relative_intensity": 100, "raman_active": false, "kinetic_energy": "O 91%", "motion": "stretches W–O"}, {"frequency_cm-1": 428, "symmetry": "Bu (⊥ b)", "relative_intensity": 27, "raman_active": false, "kinetic_energy": "O 94%", "motion": "stretches W–O"}, {"frequency_cm-1": 475, "symmetry": "Bg", "relative_intensity": null, "raman_active": true, "kinetic_energy": "O 99%", "motion": "stretches W–O"}, {"frequency_cm-1": 523, "symmetry": "Ag", "relative_intensity": null, "raman_active": true, "kinetic_energy": "O 100%", "motion": "stretches W–O"}, {"frequency_cm-1": 523, "symmetry": "Bu (⊥ b)", "relative_intensity": 93, "raman_active": false, "kinetic_energy": "O 93%", "motion": "stretches W–O"}, {"frequency_cm-1": 534, "symmetry": "Au (∥ b)", "relative_intensity": 39, "raman_active": false, "kinetic_energy": "O 99%", "motion": "stretches W–O"}, {"frequency_cm-1": 539, "symmetry": "Bg", "relative_intensity": null, "raman_active": true, "kinetic_energy": "O 100%", "motion": "stretches W–O"}, {"frequency_cm-1": 602, "symmetry": "Bu (⊥ b)", "relative_intensity": 76, "raman_active": false, "kinetic_energy": "O 88%", "motion": "stretches W–O"}, {"frequency_cm-1": 645, "symmetry": "Bg", "relative_intensity": null, "raman_active": true, "kinetic_energy": "O 95%", "motion": "stretches W–O"}, {"frequency_cm-1": 652, "symmetry": "Ag", "relative_intensity": null, "raman_active": true, "kinetic_energy": "O 97%", "motion": "stretches W–O"}, {"frequency_cm-1": 737, "symmetry": "Ag", "relative_intensity": null, "raman_active": true, "kinetic_energy": "O 100%", "motion": "stretches W–O"}, {"frequency_cm-1": 765, "symmetry": "Au (∥ b)", "relative_intensity": 0, "raman_active": false, "kinetic_energy": "O 100%", "motion": "stretches W–O"}]}, "structure": {"cell": {"a": 5.118, "b": 9.613, "c": 5.268, "beta": 92.09}, "sites": [["Sr", "2a", 0, 0, 0], ["W", "4h", 0, 0.3416, 0.5], ["O", "4i", 0.3828, 0, 0.7075], ["O", "8j", 0.191, 0.1863, 0.2993]], "relaxed_in": "r²SCAN+U (U = 3 eV on W)", "starting_structure": "a calculated one from the Alexandria database"}, "ground_state": {"method": "r²SCAN+U", "program": "dft", "energy_above_hull_meV_per_atom": 80, "magnetic_order": "ferromagnetic", "kind_of_order_is_decided_in_this_method": false}, "notes_on_the_results": {"notes": ["The second strongest line, at 523 cm⁻¹, is 93% as strong as the strongest, so a small error could make them change places.", "The Born charges, as means over directions and each element's atoms, are 2.78 for Sr, 5.40 for W and −2.26 for O. A line's dipole needn't follow from the mean Born charges, since their principal values run from 2.86 to 6.73 for W and from −3.85 to −0.84 for O.", "The remaining notes are on the crystal's structure and ground state.", "Started from a learned potential's guess instead, DFT relaxes the crystal into another form, with space group C2/m and 14.03 Å³ per atom, which is 4 meV per atom lower.", "The magnetic order is undecided, since the lowest states are too close to rank with confidence.", "The gap depends on the order: in r²SCAN+U and on the same k-points, another state, with opposed spins and no net moment, has a gap that is 0.14 eV wider.", "A U works against bonds between atoms of Mo or W, and favours moments in their place: in our tests with r²SCAN, it removed the pairs of MoO₂'s measured structure, and took the real La₂Mo₂O₇ from 9 to 67 meV per atom above the hull. Here such atoms have moments and lie near enough to bond, so those moments, the structure and any gap may be false, and the crystal may seem more stable than it is."]}, "run_times": {"this_property": ["r²SCAN+U finite-difference Γ-point phonons with their ground state (9 atoms, 120 k-points, spin-polarised): 4.2 min on 16 vCPUs (AMD EPYC).", "r²SCAN+U single point with Berry-phase polarisation, 4 runs (9 atoms, 6×6×6 k-mesh, spin-polarised): 61 to 88 s each on 4 vCPUs (AMD EPYC), summing to 5.3 min.", "r²SCAN+U single point with Berry-phase polarisation, 12 runs (9 atoms, 6×6×6 k-mesh, spin-polarised): 34 to 49 s each on 16 vCPUs (AMD EPYC), summing to 8.4 min.", "HSE06 single point (9 atoms, 36 k-points, spin-polarised): 40 s on 16 vCPUs (AMD EPYC).", "HSE06 DFPT permittivity and Born charges with their ground state (9 atoms, 36 k-points, spin-polarised): 11 min on 16 vCPUs (AMD EPYC).", "Together these used 6.8 vCPU-hours."]}}